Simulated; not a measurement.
{"formula": "Mg2AsN3", "space_group": "Cmc2_1", "property": "dielectric response", "method": {"name": "r²SCAN perturbation theory, at 0 K", "program": "dft", "known_error": "In our tests against measurements, in r²SCAN, electronic permittivities of main-group and closed-shell compounds were typically 4% too high (65 crystals), and static ones under 20 were 4% off (85, mostly measured at room temperature)."}, "notes": ["The indices and the reflectance, at normal incidence, hold well below the gap and above the vibrations, and the polarisability is by Clausius and Mossotti's relation. A single permittivity is a mean over directions, and the single index and the reflectance follow from the mean electronic permittivity. The principal indices are listed lowest first, and the birefringence is their spread.", "Tensors have x along a and y in the plane of a and b, and a Born tensor is that of the atom at its site's listed position, with a row for each direction of the field. An element's sites are numbered in the structure's order.", "The listed frequencies are harmonic, at Γ and transverse, with each degenerate set given once. Stability away from Γ wasn't calculated.", "The static permittivity is for a cell that keeps its shape, so it leaves out any part from a piezoelectric strain.", "The remaining notes are on the crystal's structure and ground state.", "The gap in r²SCAN is typically 20 to 30% too narrow, by our tests."], "values": {"static_permittivity": 8.65, "electronic_permittivity": 4.41, "ionic_permittivity": 4.25, "refractive_index": 2.1, "principal_refractive_indices": [2.075, 2.078, 2.144], "birefringence": 0.069, "reflectance_below_the_gap": 0.126, "electronic_polarisability_Å3_per_formula_unit": 9.12, "static_permittivity_tensor": [[7.61, 0, 0], [0, 7.8, 0], [0, 0, 10.6]], "electronic_permittivity_tensor": [[4.32, 0, 0], [0, 4.31, 0], [0, 0, 4.6]], "born_charges_e": [{"site": "Mg", "mean": 1.97, "tensor": [[1.96, 0.24, -0.09], [-0.2, 1.92, 0.06], [0.1, -0.1, 2.02]]}, {"site": "As", "mean": 3.33, "tensor": [[3.23, 0, 0], [0, 3.28, 0.57], [0, -0.51, 3.49]]}, {"site": "N1", "mean": -2.46, "tensor": [[-1.69, 0, 0], [0, -2.59, -0.6], [0, -0.63, -3.1]]}, {"site": "N2", "mean": -2.41, "tensor": [[-2.74, 0.26, 0.17], [0.49, -2.27, -0.18], [0.12, -0.01, -2.21]]}], "infrared_active_frequencies_cm-1": [195, 264, 273, 280, 287, 336, 349, 355, 364, 370, 386, 448, 455, 475, 512, 536, 544, 547, 578, 647, 722, 723, 806, 816, 838], "permittivity_that_each_adds": [0.01, 0.12, 0.0, 0.0, 0.0, 0.1, 0.26, 0.14, 0.02, 0.0, 0.01, 1.16, 0.12, 0.0, 0.05, 0.54, 0.21, 0.57, 0.1, 0.16, 0.12, 0.21, 0.31, 0.02, 0.02], "other_optical_frequencies_cm-1": [190, 279, 281, 339, 435, 498, 511, 805], "highest_polar_longitudinal_frequency_cm-1": 915}, "structure": {"cell": {"a": 9.93, "b": 5.746, "c": 5.035}, "sites": [["Mg", "8b", 0.1661, 0.163, 0], ["As", "4a", 0, 0.3333, 0.5007], ["N", "4a", 0, 0.3676, 0.8676], ["N", "8b", 0.1494, 0.1884, 0.414]], "relaxed_in": "r²SCAN", "starting_structure": "a calculated one, made by putting other elements into a structure from the Materials Project or the Crystallography Open Database and relaxing it with the learned potential PET-OMat"}, "ground_state": {"method": "r²SCAN", "program": "dft", "energy_above_hull_meV_per_atom": 0, "magnetic_order": "none"}, "notes_on_the_results": {"notes": ["Of the 4.25 that the ions add to the mean permittivity, 1.16 comes from the vibration at 448 cm⁻¹ (kinetic energy 72% N and 23% Mg), 0.57 from that at 547 cm⁻¹ (75% N and 22% Mg) and 0.54 from that at 536 cm⁻¹ (83% N). The lowest vibration that adds 0.1 or more is at 264 cm⁻¹ (55% Mg and 40% As), and adds 0.12. The polar vibrations' mean frequency, weighted by what each adds and taken over inverse squares, is 473 cm⁻¹.", "The lowest optical vibration's kinetic energy is 46% As, 31% Mg and 23% N, and the highest one's 94% N."]}, "run_times": {"this_property": ["r²SCAN DFPT Γ-point phonons, permittivity and Born charges with their ground state (12 atoms, 72 k-points, 288-point k-mesh for the field's response in a reduced basis): 7.2 min on 16 vCPUs (Intel Xeon)."]}}